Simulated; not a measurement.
{"material": "amorphous Ti₆₀Ta₂₁Nb₁₉ oxide", "nominal_atomic_percent": {"Nb": 5.94, "O": 68.75, "Ta": 6.56, "Ti": 18.75}, "how_its_cells_were_made": "The learned potential PET-MAD-S 1.6 cooled 6 melts of about 96 atoms (starting temperature 2600 to 3500 K) at 58 to 77 K/ps, with its pressure corrected to DFT's, to 45% of their starting temperature, and then to 300 K in a few ps. VASP, in r²SCAN+rVV10 without spin, then relaxed each glass's atoms and volume at 0 K. Springs kept the hot anions from pairing. So fast a quench leaves more disorder than a real glass has, and the composition may really crystallise or unmix.", "cell": "Number 5 of 6. One cell's values scatter about the glass's.", "atoms_in_the_cell": {"Nb": 6, "O": 66, "Ta": 6, "Ti": 18}, "structure": {"method": "A learned potential's quench, last relaxed in r²SCAN+rVV10 by our DFT code.", "cubic_cell_side_angstrom": 10.605, "positions_angstrom": {"Nb": [[5.17, 9.97, 4.36], [4.62, 4.59, 6.57], [0.16, 4.68, 5.56], [0.86, 9.08, 9.67], [3.48, 1.3, 9.64], [8.29, 9.15, 10.55]], "O": [[1.86, 8.13, 0.29], [7.69, 4.59, 8.36], [1.14, 4.89, 1.27], [2.45, 0.84, 6.13], [5.06, 5.1, 4.55], [0.59, 7.42, 8.53], [10.12, 1.77, 1.42], [4.55, 8.4, 0.57], [6.67, 3.32, 6.16], [2.9, 8.32, 8.25], [3.05, 3.03, 0.33], [0.35, 9.51, 3.72], [10.12, 3.64, 10.13], [4.09, 2.93, 5.9], [7.65, 2.26, 8.78], [5.42, 3.96, 0.87], [5.25, 2.04, 9.78], [8.73, 5.62, 1.47], [4.2, 0.09, 8.3], [6.33, 5.7, 10.06], [3.76, 0.44, 4.02], [6.09, 6.42, 2.03], [10.37, 3.65, 7.27], [10.18, 9.51, 0.4], [8.55, 7.1, 7.2], [7.78, 6.53, 4.12], [0.98, 1.75, 4.0], [2.57, 6.39, 4.2], [5.02, 4.14, 8.31], [3.62, 6.13, 9.79], [8.79, 0.51, 3.53], [2.86, 8.6, 2.76], [0.25, 7.08, 2.87], [8.13, 7.46, 9.76], [2.23, 2.21, 8.62], [3.18, 5.75, 6.98], [5.78, 7.79, 8.24], [9.46, 9.38, 8.67], [6.75, 9.78, 9.62], [2.0, 8.63, 5.61], [3.55, 2.84, 3.11], [1.75, 3.74, 5.43], [7.76, 3.36, 0.48], [10.2, 1.41, 9.04], [7.98, 8.54, 1.71], [8.97, 1.4, 6.45], [8.02, 0.51, 0.7], [10.33, 4.48, 3.77], [4.0, 0.67, 0.92], [5.99, 9.75, 2.56], [5.14, 7.89, 3.95], [4.65, 9.44, 6.18], [0.28, 6.52, 5.95], [6.24, 5.83, 6.57], [6.45, 0.68, 4.7], [7.17, 10.18, 7.0], [1.65, 4.87, 9.19], [2.22, 10.42, 10.05], [7.4, 8.95, 4.6], [3.64, 5.87, 1.65], [7.23, 4.02, 3.28], [6.12, 1.84, 2.27], [1.68, 0.08, 1.86], [1.06, 10.08, 7.81], [9.67, 9.5, 6.12], [8.76, 4.49, 5.76]], "Ta": [[7.15, 6.49, 8.37], [2.76, 2.14, 4.75], [6.39, 3.57, 9.65], [2.82, 9.71, 6.84], [7.12, 4.99, 4.91], [0.19, 0.58, 2.82]], "Ti": [[6.94, 7.89, 3.11], [2.99, 9.52, 1.14], [10.37, 5.52, 2.26], [7.27, 0.5, 2.37], [1.48, 8.08, 3.83], [0.66, 3.29, 8.81], [4.91, 6.7, 0.48], [5.85, 9.64, 8.05], [9.16, 2.13, 10.56], [4.12, 6.37, 3.47], [7.15, 4.78, 1.66], [10.09, 7.9, 7.0], [8.08, 10.45, 5.35], [4.51, 2.4, 1.64], [2.61, 4.79, 0.32], [2.45, 6.55, 8.44], [8.17, 3.05, 7.12], [9.94, 0.22, 7.63]]}}, "density": {"method": "The volume that VASP's r²SCAN+rVV10 gave after the learned potential's quench.", "known_error": "It was 4% from the measured density (root mean square) in 45 oxide glasses and dense films.", "g_per_cm3": 4.96}, "thermal_conductivity": {"method": "Calculated by the harmonic theory of Allen and Feldman, in r²SCAN+rVV10 without spin, by our plane-wave PAW DFT code. That relaxed the cell's atoms again at its volume, to 0.003 eV/Å, and found its force constants by perturbation theory, at 500 eV and Γ. They were interpolated to 4×4×4 wavevectors, with the long-ranged forces of the Born charges. A mode's diffusivity sums its couplings to the others by the heat flux, and we gave that sum's delta function a Gaussian's standard deviation of 1.2 meV, which is four spacings of the lower half of the modes. The modes have Bose–Einstein statistics, and the structure is frozen at every temperature. Anharmonicity, the long free paths of sound waves, any electrons' heat and a film's interfaces are left out.", "known_error": "It usually reads low, and it failed its check on films. For about 55 bulk oxide glasses at room temperature, it gave a median 0.8 of the measured value, and 0.65 to 1.1 for eight in ten. About a quarter of those were measured as diffusivities, which we multiplied by our own heat capacities. For 19 oxide and nitride films the median was 0.8 too, but that range was 0.5 to 1.6, and it predicted the changes between one laboratory's films no better than assuming none. In–Zn and In–Ga–Zn oxides read 0.45 to 0.75, and no oxide of Hf or Zr could be checked. Other temperatures are nearly unchecked, and the cold values can be much lower still, as Si₃N₄'s was at 100 K.", "at_300_k_w_per_m_k": 0.951, "along_x_y_and_z_at_300_k_w_per_m_k": [0.954, 0.902, 0.999], "by_temperature_w_per_m_k": {"100 K": 0.443, "150 K": 0.634, "200 K": 0.774, "250 K": 0.877, "300 K": 0.951, "400 K": 1.05, "500 K": 1.1, "600 K": 1.14}}, "dielectric_response": {"method": "Perturbation theory in r²SCAN+rVV10 by our DFT code, on a shifted 2×2×2 mesh, with the ions' part from the harmonic modes at Γ. One soft mode can dominate that part in a cell.", "known_error": "These weren't themselves checked against measurements. In 356 oxide cells both constants were a median 2% above those of a method in VASP, whose static constant erred by about 25% against measured oxides. That one was 1.6 to 1.8 times too high for five of nine films with much La or Zr, and only 0.4 to 0.6 of the four highest measured constants, those of Nb₂O₅, SrTa₂O₆, LaLuO₃ and a bismuth borate.", "electronic_dielectric_constant": 5.13, "static_dielectric_constant": 28.9, "mean_born_charges_e": {"Nb": 6.28, "O": -2.65, "Ta": 6.99, "Ti": 5.29}}, "run_times": ["r²SCAN+rVV10 relaxation, perturbation theory with a field and Allen–Feldman sums in our DFT code (96 atoms): 521 s on 16 vCPUs (AMD EPYC)."]}